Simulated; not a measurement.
{"formula": "La3ScZn4", "space_group": "P4/mmm", "property": "Bader charges", "method": {"name": "r²SCAN, with Bader's analysis of the density", "program": "our DFT code", "known_error": "In our tests on over 100 crystals, our DFT code's and VASP's mean charges of an element differed by 0.01 e in the median, and by about 0.3 e at most, in perchlorates, where our DFT code's match a calculation with all the electrons."}, "notes": ["Sites are numbered by element in the order of the structure's list, and are given only where an element's atoms differ by 0.05 e or more.", "A Bader charge is not an oxidation state: in a salt it's usually smaller, and in an alloy it also counts how the atoms share the space.", "Our own script averages the atoms' charges, and gives any maximum of the density on a bond between two like atoms of a non-metal or metalloid to those atoms.", "Electrons between the atoms, as in an electride, count as an atom's unless the density has a maximum there."], "caution": "The crystal's structure or ground state is in some doubt; see the notes after the results.", "structure": {"cell": {"a": 3.599, "c": 14.976}, "sites": [["La", "1a", 0, 0, 0], ["La", "2g", 0, 0, 0.2647], ["Sc", "1b", 0, 0, 0.5], ["Zn", "2h", 0.5, 0.5, 0.1311], ["Zn", "2h", 0.5, 0.5, 0.4059]], "relaxed_in": "r²SCAN", "starting_structure": "a calculated one from the Alexandria database"}, "values": {"mean_charges_e": {"La": 1.08, "Sc": 1.41, "Zn": -1.16}, "charges_of_unlike_sites_e": {"Zn1": -1.09, "Zn2": -1.24}, "mean_basin_volumes_Å3": {"La": 25.4, "Sc": 13.2, "Zn": 26.1}}, "ground_state": {"method": "r²SCAN", "program": "our DFT code", "energy_above_hull_meV_per_atom": 33, "magnetic_order": "ferromagnetic", "kind_of_order_is_decided_in_this_method": false}, "notes_on_the_results": {"notes": ["The remaining notes are on the crystal's structure and ground state.", "The magnetic order is undecided, since the lowest states are too close to rank with confidence. DFT often gives a metal weak moments that the real one lacks, so this one's may not be real."]}, "run_times": {"this_property": ["Our DFT code, r²SCAN single point with Bader charges (8 atoms, 484 k-points, spin-polarised): 2.0 min on 4 vCPUs (AMD EPYC)."]}}